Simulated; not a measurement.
{"formula": "Rb2VI2Cl4", "space_group": "I4/mmm", "property": "band gap", "method": {"name": "HSE06, without phonons or spin–orbit coupling", "program": "dft", "known_error": "In our tests on 44 magnetic insulators of 3d metals, HSE06 missed the measured gap, mostly an edge of absorption, by 0.7 eV on average, and was usually too wide."}, "notes": ["The least direct gap is taken within one spin.", "Spin–orbit coupling, which is left out, may narrow this gap.", "In our tests on 207 iodides, it took 0.2 eV off the gap in the median, and up to 0.5.", "HSE06 can hold up moments and open a false gap in a compound that is really a metal, as many with one d electron or a mixed valence are.", "HSE06 with spin–orbit coupling isn't set up here for magnets.", "Coordinates of k are in the reciprocal axes of the conventional cell.", "The remaining notes are on the crystal's structure and ground state.", "r²SCAN+U+rVV10 can choose the wrong magnetic order, or give one to a crystal that really has none.", "A U can give moments to a compound with one d electron that really has none, as it does the metal SrVO₃, and VO₂, whose ions really pair."], "caution": "The crystal's structure or ground state is in some doubt; see the notes after the results.", "values": {"band_gap_eV": 1.4, "gap_type": "between opposite spins", "valence_top_at": "Γ", "conduction_bottom_at": "zone-boundary point k = (0, 0, 1)", "least_direct_gap_eV": 1.45, "least_direct_gap_at": "Γ", "band_gap_with_spin_orbit_eV": null, "sizes_of_the_largest_moments_within_atomic_spheres_μB": {"V": 0.98}}, "structure": {"cell": {"a": 7.409, "c": 10.206}, "sites": [["Rb", "4d", 0, 0.5, 0.25], ["V", "2a", 0, 0, 0], ["I", "4e", 0, 0, 0.2699], ["Cl", "8h", 0.2199, 0.2199, 0]], "relaxed_in": "r²SCAN+U+rVV10 (U = 1 eV on V)", "starting_structure": "a calculated one from the Alexandria database"}, "ground_state": {"method": "r²SCAN+U+rVV10", "program": "dft", "energy_above_hull_meV_per_atom": 104, "band_gap_eV": 0.54, "band_gap_with_spin_orbit_eV": 0.34, "magnetic_order": "ferromagnetic", "kind_of_order_is_decided_in_this_method": false}, "notes_on_the_results": {"notes": ["The valence top is in the minority spin, and the conduction bottom in the other.", "The remaining notes are on the crystal's structure and ground state.", "The magnetic order is undecided, since the lowest states are too close to rank with confidence. The spins lie 7.3 Å or more apart and hardly couple, so they would be paramagnetic at all but the lowest temperatures.", "The gap depends on the order: in r²SCAN+U+rVV10 and on the same k-points, another state, with opposed spins and no net moment, has a gap that is 0.10 eV wider."]}, "run_times": {"this_property": ["HSE06 single point with band energies (9 atoms, 3×3×3 k-mesh, bands at 5 k-points, spin-polarised): 30 s on 16 vCPUs (Intel Xeon)."]}}